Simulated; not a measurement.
{"formula": "Sr2CaGeN", "space_group": "P4/mmm", "property": "magnetic ground state among collinear orders", "method": {"name": "r²SCAN+rVV10", "program": "dft", "known_error": "On metals with no moment on V to Ni or in an f shell in our tests, it told rightly whether a magnet has a net moment or is an antiferromagnet in 4 of 7, gave moments to 7 of 18 that have no magnetic order, and made weak magnets' moments several times too large. Its competing phases and elements may have used any of our builds. Put on one zero, their energies agreed within 0.13 meV per atom in nine of ten, but about one magnetic run in fifty ended in another state."}, "notes": ["The moments are spins alone, and a site's is that within a sphere whose radius is about 0.4 of its atom's shortest bond."], "caution": "Some of these results are doubtful; see the notes after them.", "structure": {"cell": {"a": 5.172, "c": 4.724}, "sites": [["Sr", "2e", 0, 0.5, 0.5], ["Ca", "1a", 0, 0, 0], ["Ge", "1c", 0.5, 0.5, 0], ["N", "1b", 0, 0, 0.5]], "relaxed_in": "r²SCAN+rVV10", "starting_structure": "a calculated one from the Alexandria database"}, "values": {"magnetic_order": "ferromagnetic", "kind_of_order_is_decided_in_this_method": false, "net_moment_μB_per_formula_unit": 0.12, "magnetisation_T": 0.011, "site_moments_μB": {"Ge": 0.07}, "spin_polarisation_at_fermi_level_percent": -3}, "ground_state": {"method": "r²SCAN+rVV10", "program": "dft", "energy_above_hull_meV_per_atom": 64}, "notes_on_the_results": {"notes": ["The polarisation is averaged over about 0.1 eV, and is negative since it favours the minority spin.", "The magnetic order is undecided, since a rougher run with opposed spins, which are slight within the atomic spheres, ended near or below parallel spins and wasn't followed up. The values are for the lowest of the other states. DFT often gives a metal weak moments that the real one lacks, so this one's may not be real.", "No state is clearly lower than this one, of those found from six collinear starts. One rougher run, whose opposed spins are slight within the atomic spheres, ended 2.2 meV per Ge above parallel spins, and isn't counted among the other states."]}}